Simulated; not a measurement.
{"formula": "Li2Pt(IO3)6", "space_group": "P3", "property": "point defect", "of": {"defect": "Li vacancy", "site": ["Li", "1b", "1/3", "2/3", 0.4549]}, "method": {"name": "r²SCAN supercell at one k-point, searched from several starting structures in PBEsol, corrected for its size, and set against HSE06's band edges", "program": "VASP 6.6.1, with our DFT code for the band edges and the permittivity, and pydefect 0.10.1 for the correction", "known_error": "This sort of defect wasn't checked systematically, but donors' levels deeper than 0.1 eV were 0.4 eV from measured ones on average, and anion vacancies' 0.6 eV, and localised holes were up to 0.8 eV too deep; formation energies were 0.5 eV off for Schottky and Frenkel pairs, nearly all in halides, and a like calculation of neutral oxygen vacancies was 0.8 eV off."}, "notes": ["Charges from +1 to −1 were calculated, in a supercell of 81 atoms whose images lie 10.7 Å apart. There, at one mean-value k-point, away from Γ, VASP relaxed nine defect structures with PBEsol, and then, with r²SCAN, the best at each charge that the defect held. A relaxation stops, often at its first step in the second functional, once it is predicted to gain under 4 meV more in the first or 8 meV in the second, and that gain is counted. One that runs out of steps may have up to 50 meV left. The size correction (after Kumagai and Oba) uses a static permittivity of 7.0 to 9.1 by axis. Of two sites it is on the one that is lowest at a charge of −1, by 0.29 eV in PBEsol. Its other charges were started only there, and on another site its levels may differ.", "Only the nearest neighbours are listed, so longer bonds may be left out. In such a compound of Pt, HSE06's gap may be too wide as well as too narrow, and the levels' depths err with it. The edges' error also passes into the formation energies of charged states, and of those with a shallow or localised carrier.", "The remaining notes are on the crystal's structure and ground state.", "In our tests on compounds of Rh, Ir, Pd, Pt or Au with oxygen or a halogen, the gap in r²SCAN was typically 30 to 50% narrower than HSE06's, which may itself be too wide."], "caution": "Some of these results are doubtful; see the notes after them.", "values": {"host_band_gap_eV": 3.54, "stable_charges": [0, -1], "further_charges_may_be_stable": true, "transition_levels": [{"charges": "0/-1", "above_valence_band_eV": 0.65, "below_conduction_band_eV": 2.89, "kind": "hole localised at the defect"}], "formation_energy_with_fermi_level_at_valence_band_top_eV": {"+1": 1.78, "0": 1.68, "-1": 2.33}, "formation_energy_with_fermi_level_in_mid_gap_eV": 0.56, "growth_for_these_energies": {"chemical_potentials_from_elements_at_0_K_eV": {"Li": -4.15}, "in_equilibrium_with": ["solid PtO₂ from the Materials Project", "solid LiIO₃ from the Materials Project"]}, "unpaired_electrons": {"0": 1, "-1": 0}}, "structure": {"cell": {"a": 9.285, "c": 5.289}, "sites": [["Li", "1a", 0, 0, 0], ["Li", "1b", "1/3", "2/3", 0.4549], ["Pt", "1c", "2/3", "1/3", 0.553], ["I", "3d", 0.0072, 0.3612, 0.9132], ["I", "3d", 0.3048, 0.3024, 0.4236], ["O", "3d", 0.057, 0.2149, 0.7768], ["O", "3d", 0.1135, 0.5337, 0.6994], ["O", "3d", 0.1717, 0.7229, 0.2343], ["O", "3d", 0.2189, 0.1233, 0.2195], ["O", "3d", 0.463, 0.2088, 0.7655], ["O", "3d", 0.5294, 0.3875, 0.3231]], "relaxed_in": "r²SCAN", "starting_structure": "a guess, made by putting other elements into another crystal's structure, and relaxing or resizing it with learned potentials"}, "ground_state": {"method": "r²SCAN", "program": "our DFT code", "energy_above_hull_meV_per_atom": 0, "magnetic_order": "none"}, "notes_on_the_results": {"notes": ["Aligned by the mean electrostatic potential, HSE06's valence-band top lies 0.78 eV below r²SCAN's, and its conduction-band bottom 0.40 eV above r²SCAN's, whose gap is 2.35 eV with the supercell's settings. These values leave out spin–orbit coupling, which narrows the ground state's gap by 0.04 eV. Unless it is said below, a deep level stays put while those edges move, so its depth changes by that edge's shift.", "At the level (0/−1) the hole is localised on a single Pt (one with 6 O neighbours). Its energy is taken from the orbital that it empties, in the distorted cell with that orbital filled, since r²SCAN would spread it out, and moves with the valence-band top from r²SCAN to HSE06. In our tests holes that spread this far over their neighbours came out 0.2 to 0.3 eV too deep in a cell of the usual size. It isn't known whether the defect can turn positive, since no starting structure put a second hole into the first one's distortion.", "At a charge of −1, its 6 nearest O (at first 2.16 to 2.20 Å away) move by 0.1 to 0.3 Å outwards. At a charge of 0 the defect has the localised hole. 40% of its orbital is on one Pt, with 29% in all on three O nearby. The Pt's 6 bonds to O, of 2.01 Å, shorten by between 0.00 and 0.05 Å.", "At a charge of +1 it or the atoms near it can rearrange, but the best such structure that was found misses being stable by 0.10 eV where it comes nearest: one O atom nearby moves 1.7 Å, and then has 1 O at 1.44 Å.", "By these energies the crystal can't form from I₂ and O₂ at 1000 K and 1 bar (−1.06 eV for I and −1.10 eV for O), so the growth that needs the least of those gases is taken, whether or not it is the best.", "The following capture's numbers are only for information, and aren't settled, since the carrier is loosely trapped, and in GaN such a one's emission came out 0.8 eV too low. At a charge of 0 the defect can capture an electron from the conduction-band bottom, which frees 2.89 eV. The atoms then move, by 2.4 amu^½ Å in mass-weighted distance, and give 0.41 eV to phonons, so the emission peaks at 2.47 eV. Of that relaxation, 0.19 eV is the correction for the cell's size, mostly for the ions' polarisation beyond it. The motion and its forces are only those within the cell. By the forces that set off that motion, the phonons' mean energy is 72 meV, and so the Huang–Rhys factor is 5.7. That makes the band 0.41 eV wide at half its height in the cold, and 0.43 eV at 300 K. The two states' parabolas cross 3.7 eV up, which is the classical barrier to capture without light. Any error in HSE06's gap passes into these energies.", "With the Fermi level at the valence-band top, Pt on Li's site and a distant vacancy of Pt together cost 2.7 eV less, so there this vacancy may turn into such a pair. By this method a hole also traps itself in the perfect crystal, by perhaps 0.27 eV, so no more than the rest of its depth binds it to the defect.", "With the Fermi level less than 1.21 eV below the conduction-band bottom its energy is below zero, so it would form until it had pushed the Fermi level back."]}, "run_times": {"this_property": ["Our DFT code, r²SCAN single point (27 atoms, 36 k-points): 47 s on 4 vCPUs (Intel Xeon).", "Our DFT code, HSE06 single point with band energies (27 atoms, 36 k-points, bands at 4 k-points): 3.2 min on 16 vCPUs (AMD EPYC).", "Our DFT code, r²SCAN single point with band energies (27 atoms, 48 k-points, bands at 4 k-points): 47 s on 4 vCPUs (Intel Xeon).", "Our DFT code, r²SCAN DFPT Γ-point phonons, permittivity and Born charges with their ground state (27 atoms, 36 k-points, further k-points of its own for the field's response): 3.4 min on 16 vCPUs (Intel Xeon).", "pydefect, finite-size charge corrections, 14 runs: 2 to 3 s each on 4 vCPUs (Intel Xeon), summing to 30 s.", "Its runs, timed or not, include those on the perfect crystal, and any on an element, but not those behind its hull of competing phases."]}}